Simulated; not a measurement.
{"formula": "CsCdPuCl6", "space_group": "Imma", "property": "Bader charges", "method": {"name": "r²SCAN+U (U = 1 eV on Pu), with Bader's analysis of the density", "program": "our DFT code", "known_error": "In our tests on over 100 crystals, our DFT code's and VASP's mean charges of an element differed by 0.01 e in the median, and by about 0.3 e at most, in perchlorates, where our DFT code's match a calculation with all the electrons."}, "notes": ["Sites are numbered by element in the order of the structure's list, and are given only where an element's atoms differ by 0.05 e or more.", "A Bader charge is not an oxidation state: in a salt it's usually smaller, and in an alloy it also counts how the atoms share the space.", "Our own script averages the atoms' charges, and gives any maximum of the density on a bond between two like atoms of a non-metal or metalloid to those atoms.", "The values leave out spin–orbit coupling.", "The remaining notes are on the crystal's structure and ground state.", "With spin–orbit coupling a gap in r²SCAN+U is usually too narrow, so it needn't be nearer the real one than the gap without.", "r²SCAN+U can choose the wrong magnetic order, or give one to a crystal that really has none."], "caution": "The crystal's structure or ground state is in some doubt; see the notes after the results.", "structure": {"cell": {"a": 9.539, "b": 10.051, "c": 14.063}, "sites": [["Cs", "4e", 0, 0.25, 0.549], ["Cd", "4c", 0.25, 0.25, 0.25], ["Pu", "4a", 0, 0, 0], ["Cl", "4e", 0, 0.25, 0.3066], ["Cl", "4e", 0, 0.25, 0.9174], ["Cl", "16j", 0.2172, 0.0603, 0.1176]], "relaxed_in": "r²SCAN+U (U = 1 eV on Pu)", "starting_structure": "a calculated one from the Alexandria database"}, "values": {"mean_charges_e": {"Cs": 0.93, "Cd": 1.25, "Pu": 2.08, "Cl": -0.71}, "charges_of_unlike_sites_e": {"Cl1": -0.66, "Cl2": -0.74, "Cl3": -0.72}, "mean_basin_volumes_Å3": {"Cs": 43.7, "Cd": 15.9, "Pu": 20.8, "Cl": 34.4}}, "ground_state": {"method": "r²SCAN+U", "program": "our DFT code", "energy_above_hull_meV_per_atom": 73, "magnetic_order": "ferromagnetic", "kind_of_order_is_decided_in_this_method": false}, "notes_on_the_results": {"notes": ["The basins leave out 15% of the cell, where the density is under 0.001 electrons per bohr³.", "The remaining notes are on the crystal's structure and ground state.", "The ground state's moments on plutonium are the spins alone, without the orbital moments that spin–orbit coupling brings. The real moments on plutonium, and their order, may be quite different, or they may vanish.", "The magnetic order is undecided, since the lowest states are too close to rank with confidence."]}, "run_times": {"this_property": ["Our DFT code, r²SCAN+U single point with Bader charges (18 atoms, 4×4×4 k-mesh, spin-polarised): 91 s on 16 vCPUs (Intel Xeon)."]}}